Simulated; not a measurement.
{"formula": "Ag2O(SeO4)", "space_group": "Pnnm", "property": "a calculation that gave no result", "of": {"calculation": "magnetocrystalline anisotropy", "settings": {"functional": "r2SCAN", "self-consistent": false}}, "method": {"name": "magnetocrystalline anisotropy, for the crystal as relaxed in r²SCAN", "program": "dft"}, "notes": ["The remaining notes are on the crystal's structure and ground state.", "r²SCAN can choose the wrong magnetic order, or give one to a crystal that really has none."], "caution": "The crystal's structure or ground state is in some doubt; see the notes after the results.", "structure": {"cell": {"a": 8.929, "b": 9.168, "c": 6.635}, "sites": [["Ag", "4e", 0, 0, 0.2466], ["Ag", "4g", 0.3398, 0.122, 0], ["Se", "4g", 0.2782, 0.7435, 0], ["O", "4g", 0.1179, 0.0632, 0], ["O", "4g", 0.3666, 0.5783, 0], ["O", "4g", 0.4105, 0.8704, 0], ["O", "8h", 0.1772, 0.7533, 0.2047]], "relaxed_in": "r²SCAN", "starting_structure": "a calculated one from the Alexandria database"}, "ground_state": {"method": "r²SCAN", "program": "dft", "energy_above_hull_meV_per_atom": 95, "magnetic_order": "antiferromagnetic"}, "notes_on_the_results": {"notes": ["The anisotropy is not settled, since the spins' response to spin–orbit coupling comes out unstable. An unstable response may be the method's fault, or the calculated collinear order may be no minimum.", "The remaining notes are on the crystal's structure and ground state.", "In r²SCAN, a gap as narrow as this crystal's is often half the real one, or less."]}, "run_times": {"this_calculation": ["r²SCAN single point with force-theorem magnetic anisotropy, stopped by an error, 3 runs (32 atoms, 36 k-points, spin-polarised): 3.4 to 7.1 min each on 16 vCPUs, summing to 16 min."]}}